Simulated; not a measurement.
{"fragment": "AlCl3", "formula": "AlCl3", "covered_by": "Ir*, 16 in the cell, or 15.6 a nm²", "face": "IrAl(110)", "about": "Part of a network of reactions for the thermal atomic layer deposition of IrAl on itself. The slab was cut from the crystal at rev-vdW-DF2's lattice (a = 3.006 Å), and is 6.5 Å thick, with its lowest 50% of atoms held and Al and Ir outermost. In rev-vdW-DF2 it had the lowest surface energy, by only 1 to 3%, of 8 endings of 5 low-index faces that aren't polar, each in its smallest cell, at chemical potentials midway between those of the film's equilibria with its two neighbouring solids. In rev-vdW-DF2's tests of this slab with Cl, CO and an adatom, a finer k-mesh than the energies' moved an energy of adsorption by up to 0.04 eV (2.2%), a wider cell (where the site was the same) by 0.02 eV (1.0%), and more held layers by 0.08 eV (4.1%), where the percentages are of those energies' mean size.", "method": "Plane-wave PAW DFT in our DFT code. rev-vdW-DF2 made the structures and vibrations, from starts that learned potentials proposed, and r²SCAN+rVV10, optB88-vdW and RPBE are single points on those structures. optB88-vdW is close kin to rev-vdW-DF2, so their agreement shows little. RPBE has no dispersion, so it binds large fragments too weakly, to the slab and to each other. A star marks what is adsorbed. Energies are electronic, with no zero-point energy unless they say so. PET-MAD ran with D3 dispersion. The slab is Al32Ir32, with its lowest 32 atoms held, in a cell of 1.02 nm² by 25 Å, with a dipole correction. Its k-mesh is 2×2 shifted for structures and 3×3 for energies, which are extrapolated from a Gaussian smearing of 0.2 eV. Each energy had a search for lower electronic states. rev-vdW-DF2's also tested for a magnet, and the other methods have spin only where it found one. In a bond or a structure the slab's atoms are marked (s) and the layer's (l), and z is from the slab's highest atom under the layer alone. Atoms count as bonded within 1.22 times the sum of their covalent radii plus 0.1 Å, and hollows of different stacking aren't told apart. Wavenumbers are with the slab held still, so by the reduced mass the stretch of a bond to one of its atoms is too low, by up to about half where that atom is much the lighter. The layer is held still too, so the stretch of a heavy atom's bond to one of its light atoms can be several times too low. The layer serves as the surface. Its atoms stay near their places in the lowest arrangement found in which all touch the slab, and none of the slab's moves by over about 1.8 Å. Each energy is taken against that layer alone. Whatever the equation names is added to the whole layer. Whether such a layer would form, or last at a process's temperature, isn't tested here.", "the_layer_alone_in_rev-vdW-DF2": {"copies_by_their_bonds": {"Ir to 1 Al and 2 Ir": 4, "Ir to 2 Al and 2 Ir": 4, "Ir to 2 Al and 1 Ir": 4, "Ir to 1 Al and 1 Ir": 4}, "contacts_of_bonding_length_between_copies": {"Ir–Ir": 44}}, "known_errors": ["Against 9 binding energies of H, O and small molecules on Ru, Rh and Ir, derived from measurements, the mean absolute error was 0.33 eV (29% of the mean size) in rev-vdW-DF2, 0.49 (43%) in r²SCAN+rVV10, 0.33 (29%) in optB88-vdW and 0.29 (25%) in RPBE. In rev-vdW-DF2, all of them were too strong. RPBE's error is mostly that of NH₃ and two alkanes, which it binds too weakly or not at all. In rev-vdW-DF2, 7 differences between them of over 0.2 eV (0.61 on average) were 25% off, and 100% had the right sign. So rev-vdW-DF2 missed our pass mark (0.2 eV and 25%, with differences under 50% off and 85% right in sign). Trends between faces are barely tested. No measured case had a halogen, a precursor or a large ligand, or was on Mo or a compound.", "In all 26 whole reactions that were checked against tabulated enthalpies (of metal halides, carbonyls and RuO₄), all four methods put the way from the gaseous precursor to the film too far uphill, by a mean 1.6 to 1.9 eV a molecule (47% to 57% of the mean size). Their spread doesn't show this error, and how it's shared among the steps is unknown.", "That check is of clean faces. Among spectators only two values were checked, water's binding among O on Ru and CO's barrier to burning among O on Rh (with 0.44 of a layer, against the measured 0.5), and the mean absolute error was 0.18 eV (20% of the mean size) in rev-vdW-DF2, 0.33 (37%) in r²SCAN+rVV10, 0.18 (21%) in optB88-vdW and 0.27 (30%) in RPBE. These are too few for a pass.", "A lower arrangement may exist. A fragment that is no step's reactant has seldom had such a start.", "Of 161 random states and tops on covered faces, a search twice as long from another seed found one lower by over 0.1 eV for 29 (18%), by 1.12 eV at most, and only a higher one for 25. It found one for 1 of the 2 that had none.", "In 14 random cases with no spin in the narrower cells, VASP's r²SCAN+rVV10 gave the saddles' heights over their two ends within 0.008 eV of this program's on average (1.0% of their mean size), and 0.04 eV at worst."], "search": "The learned potential PET-MAD relaxed 112 starts, and then 64 changes to the lowest. The starts brought the free molecule down onto the layer, and as that could bond its centre to the surface, 48 more were docked. Another learned potential relaxed the lowest again, with more starts. DFT relaxed 5 of the proposed structures.", "reaction": "AlCl3(g) → AlCl3*", "its_energy_eV": {"covered": {"rev-vdW-DF2": -2.22, "r²SCAN+rVV10": -2.55, "optB88-vdW": -2.23, "RPBE": -1.03, "range": "1.52 eV, 76% of their mean size (0.33 eV without RPBE)", "signs": "agree"}, "clean": {"rev-vdW-DF2": -2.08, "r²SCAN+rVV10": -2.29, "optB88-vdW": -2.08, "RPBE": -1.08}}, "rise_from_the_clean_face_eV": {"rev-vdW-DF2": -0.14, "r²SCAN+rVV10": -0.26, "optB88-vdW": -0.15, "RPBE": 0.05, "range": "0.31 eV, 207% of their mean size (0.12 eV without RPBE)", "signs": "differ, but only by RPBE's"}, "in_rev-vdW-DF2": {"bonded": "Al to 2 Ir; Cl to 1 Ir (×2)", "bonded_on_the_clean_face": "Al to 1 Al and 1 Ir; Cl to 1 Ir; Cl to 1 Al", "bonds_to_the_slab_Å": {"Al1–Ir(l)": [2.45, 2.8], "Cl3–Ir(l)": [2.46], "Cl4–Ir(l)": [2.5]}, "own_bonds_Å": {"Al1–Cl2": 2.11, "Al1–Cl3": 2.3, "Al1–Cl4": 2.26}, "bader_charge_e": 0.28, "bader_charges_e": {"Al1": 2.27, "Cl2": -0.79, "Cl3": -0.58, "Cl4": -0.62}, "work_function_eV": {"the_layer_alone": 5.6, "with_it": 6.0}, "wavenumbers_cm-1": "38 49 60 73 116 134 180 198 234 320 364 517", "structure_Å": "Al1 0.00 0.00 4.37; Cl2 0.29 -1.28 6.03; Cl3 -2.20 0.67 4.42; Cl4 0.88 2.03 4.83; Ir(l) 0.38 -0.92 2.14; Ir(l) 0.69 1.80 2.34; Ir(l) -1.96 1.93 2.32"}, "doubts": ["Some of these results are doubtful; see the notes after them."], "notes_on_the_results": {"doubts": ["In rev-vdW-DF2 1 of 5 starts of AlCl3* didn't stay as they were. The lowest of those became AlCl2* + Cl*, 0.03 eV below the given state, which may be short-lived."]}, "run_times": ["a search for a fragment's layers with the learned potential PET-MAD (84 atoms): 1,103 s on 16 vCPUs (AMD EPYC).", "anneals by molecular dynamics, and relaxations with a learned potential, and not DFT (80 atoms): 140 s on one shared H100.", "relaxations with a learned potential, and not DFT, 2 runs (80 to 84 atoms): 1 to 21 s each on one shared H100.", "rev-vdW-DF2 relaxation of a slab in our DFT code, 7 runs (80 to 84 atoms): 116 to 301 s each on 16 vCPUs (AMD EPYC, Intel Xeon).", "rev-vdW-DF2 single point on a slab in our DFT code, with a search for lower electronic states, 4 runs (80 to 84 atoms): 41 to 529 s each on 16 vCPUs (AMD EPYC, Intel Xeon).", "a search for a fragment's poses with the learned potential PET-MAD (84 atoms): 516 s on 16 vCPUs (Intel Xeon).", "r²SCAN+rVV10 single point on a slab in our DFT code, with a search for lower electronic states, 2 runs (80 to 84 atoms): 112 to 160 s each on 16 vCPUs (AMD EPYC).", "optB88-vdW single point on a slab in our DFT code, with a search for lower electronic states, 2 runs (80 to 84 atoms): 47 to 170 s each on 16 vCPUs (AMD EPYC, Intel Xeon).", "RPBE single point on a slab in our DFT code, with a search for lower electronic states, 2 runs (80 to 84 atoms): 39 to 43 s each on 16 vCPUs (AMD EPYC).", "rev-vdW-DF2 force constants of an adsorbate by finite differences in our DFT code (84 atoms): 249 s on 16 vCPUs (AMD EPYC)."]}